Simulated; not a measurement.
{"material": "amorphous Nb₀.₉Zr₀.₁O₂.₄₅ on GaSb", "family": "amorphous insulators on silicon, germanium and other cubic channels", "design": {"channel": "GaSb", "host": "Nb", "guest": "Zr", "share": 0.1, "nitrogen": 0}, "what": "one periodic stack of amorphous Nb₀.₉Zr₀.₁O₂.₄₅ and GaSb(001), with two interfaces", "formula": "Ga48Nb38Zr4O115Sb40", "method": "A stack is periodic, with two abrupt interfaces on GaSb(001), and has no native oxide, interlayer, hydrogen or fixed charge. Both of the channel's faces end in Ga. The insulator has just enough extra anions to take the electrons of the faces' cut bonds. The insulator was melted and quenched between the faces by the learned potential PET-MAD, with every mass set to 25 u, under restraints that keep the channel whole, its back bonds free of anions, the anions apart and the film unpolarised. Then r²SCAN relaxed it for up to about eight steps at one k-point, with the channel's inner planes held, and lined up the two sides by the potentials at their atoms. The insulator's edges are medians over 6 cells of the glass alone, which PET-MAD quenched and r²SCAN relaxed. They are from PBE0 with 1/ε∞ of exact exchange, in one snapshot of PET-MAD's zero-point and 300 K vibrations. The channel's edges are HSE06's at r²SCAN's lattice, with the valence edge raised as spin–orbit coupling raises r²SCAN's. The code is our DFT code, but for the channel's lattice and spin–orbit shift and the glass's ε∞, which are VASP's.", "check_against_measurements": {"summary": "This method failed its check, against internal photoemission from one group on 12 channels and photoemission from seven groups on silicon. Between channels, a change in the insulator's conduction edge over the channel's valence edge was 0.68 eV off (root mean square), where 0.5 was allowed and predicting no change gives 0.70. A change of insulator was 0.69 eV off for electrons, against 0.64, and 0.87 for holes, against 0.92. Without silica, both were about twice as far off as predicting no change. Against internal photoemission, the conduction edges of insulators other than silica lay 0.5 eV too low on silicon, on average, and 0.5 eV too high on germanium. Barriers for holes were 0.7 eV too high on average, and Al₂O₃'s and HfO₂'s on silicon 0.9 to 2.3 eV too high. Nine of the alloy channels weren't compared, SiGe among them. The channel's gap, which the barrier for electrons subtracts, is unchecked, as are the density, the permittivity and the bonds.", "properties": {}}, "caveats": ["The potential feels no long-range field, and it sets where the ions near the interface end up, and so the interface's dipole. Melting eight pairs again in r²SCAN moved their mean barriers by up to 0.7 eV, and the standard errors leave that out.", "A stack has a gap if r²SCAN gives it over 0.3 eV at its one k-point. The others are averaged in, and the mean is unsound if they are the majority.", "By our own rule, a cell is partly crystallised if its cations' strongest Bragg peak is over half a perfect crystal's. Glassy ones have 0.15 to 0.4 of it, and some lie between.", "The hybrid's gaps of these glasses can miss those of real films by about 2 eV either way. Silica's is 9.9 eV against a measured 8.9 (Afanas'ev and Stesmans, 2000)."], "this_stack": {"electron_barrier_ev": 0.234, "hole_barrier_ev": 4.629, "r2scan_gap_at_one_k_point_ev": 0.08}, "mean_of_all_stacks": {"electron_barrier_ev": 0.747, "hole_barrier_ev": 4.116, "percent_with_a_gap": 80.0}, "partly_crystallised": false, "strongest_bragg_peak_of_the_cations": 0.23, "mean_atom_of_the_channel_faces": {"bonds_to_insulator_anions": 2.125, "bonds_to_insulator_cations": 0.062, "bonds_along_the_face": 0.0, "share_with_under_four_bonds": 0.0}, "largest_force_left_ev_angstrom": 0.124, "quench_ps": 14.1, "structure_from_learned_potential": {"lattice_angstrom": [[12.272, 0.0, 0.0], [0.0, 12.272, 0.0], [0.0, 0.0, 40.361]], "sites_fractional": [["Ga", 0.9757, 0.9781, 0.3842], ["Ga", 0.2899, 0.2778, 0.3795], ["Ga", 0.0305, 0.5326, 0.3798], ["Ga", 0.2219, 0.7175, 0.3802], ["Ga", 0.5325, 0.0304, 0.3801], ["Ga", 0.7205, 0.2218, 0.381], ["Ga", 0.4683, 0.4756, 0.3792], ["Ga", 0.7808, 0.7897, 0.3821], ["Sb", 0.1286, 0.3752, 0.3444], ["Sb", 0.3821, 0.1267, 0.3418], ["Sb", 0.1233, 0.8755, 0.3448], ["Sb", 0.3717, 0.6239, 0.3417], ["Sb", 0.6242, 0.3753, 0.3436], ["Sb", 0.8755, 0.1245, 0.3446], ["Sb", 0.6294, 0.8789, 0.343], ["Sb", 0.8765, 0.6324, 0.3441], ["Ga", 0.0007, 0.2508, 0.3063], ["Ga", 0.2499, 0.9997, 0.306], ["Ga", 0.0013, 0.7526, 0.3051], ["Ga", 0.2482, 0.4982, 0.3044], ["Ga", 0.503, 0.2525, 0.3041], ["Ga", 0.7527, 0.0024, 0.3048], ["Ga", 0.5015, 0.7514, 0.3056], ["Ga", 0.7517, 0.5023, 0.3062], ["Sb", 0.125, 0.125, 0.266], ["Sb", 0.375, 0.375, 0.266], ["Sb", 0.125, 0.625, 0.266], ["Sb", 0.375, 0.875, 0.266], ["Sb", 0.625, 0.125, 0.266], ["Sb", 0.875, 0.375, 0.266], ["Sb", 0.625, 0.625, 0.266], ["Sb", 0.875, 0.875, 0.266], ["Ga", 0.0, 0.0, 0.228], ["Ga", 0.25, 0.25, 0.228], ["Ga", 0.0, 0.5, 0.228], ["Ga", 0.25, 0.75, 0.228], ["Ga", 0.5, 0.0, 0.228], ["Ga", 0.75, 0.25, 0.228], ["Ga", 0.5, 0.5, 0.228], ["Ga", 0.75, 0.75, 0.228], ["Sb", 0.125, 0.375, 0.19], ["Sb", 0.375, 0.125, 0.19], ["Sb", 0.125, 0.875, 0.19], ["Sb", 0.375, 0.625, 0.19], ["Sb", 0.625, 0.375, 0.19], ["Sb", 0.875, 0.125, 0.19], ["Sb", 0.625, 0.875, 0.19], ["Sb", 0.875, 0.625, 0.19], ["Ga", 0.0, 0.25, 0.152], ["Ga", 0.25, 0.0, 0.152], ["Ga", 0.0, 0.75, 0.152], ["Ga", 0.25, 0.5, 0.152], ["Ga", 0.5, 0.25, 0.152], ["Ga", 0.75, 0.0, 0.152], ["Ga", 0.5, 0.75, 0.152], ["Ga", 0.75, 0.5, 0.152], ["Sb", 0.125, 0.125, 0.114], ["Sb", 0.375, 0.375, 0.114], ["Sb", 0.125, 0.625, 0.114], ["Sb", 0.375, 0.875, 0.114], ["Sb", 0.625, 0.125, 0.114], ["Sb", 0.875, 0.375, 0.114], ["Sb", 0.625, 0.625, 0.114], ["Sb", 0.875, 0.875, 0.114], ["Ga", 0.9954, 0.0071, 0.0742], ["Ga", 0.249, 0.2466, 0.0749], ["Ga", 0.0028, 0.5001, 0.0755], ["Ga", 0.2424, 0.7556, 0.076], ["Ga", 0.4978, 0.0059, 0.0751], ["Ga", 0.7494, 0.2481, 0.0754], ["Ga", 0.509, 0.4937, 0.0803], ["Ga", 0.7504, 0.7508, 0.0757], ["Sb", 0.1322, 0.3814, 0.037], ["Sb", 0.3628, 0.1163, 0.0367], ["Sb", 0.1202, 0.8799, 0.0353], ["Sb", 0.3834, 0.6215, 0.0481], ["Sb", 0.6284, 0.383, 0.0405], ["Sb", 0.8626, 0.1215, 0.0347], ["Sb", 0.6419, 0.8926, 0.0388], ["Sb", 0.869, 0.6172, 0.0392], ["Ga", 0.9666, 0.2886, 0.0054], ["Ga", 0.2733, 0.9501, 0.9917], ["Ga", 0.9743, 0.7577, 0.002], ["Ga", 0.2948, 0.4892, 0.0051], ["Ga", 0.4662, 0.2819, 0.0094], ["Ga", 0.7745, 0.9619, 0.983], ["Ga", 0.4923, 0.766, 0.0138], ["Ga", 0.7541, 0.4896, 0.9955], ["O", 0.2402, 0.189, 0.4145], ["O", 0.9689, 0.7027, 0.8853], ["O", 0.9345, 0.1153, 0.8973], ["Zr", 0.8805, 0.3666, 0.9374], ["O", 0.1741, 0.8395, 0.6897], ["O", 0.6618, 0.8758, 0.9621], ["O", 0.2119, 0.8047, 0.6071], ["O", 0.9019, 0.2895, 0.8376], ["Nb", 0.8952, 0.0844, 0.6786], ["O", 0.7383, 0.0465, 0.7954], ["O", 0.022, 0.2111, 0.5305], ["O", 0.5506, 0.8572, 0.7852], ["O", 0.5484, 0.5031, 0.8077], ["O", 0.3731, 0.5939, 0.5091], ["O", 0.9149, 0.9493, 0.6983], ["O", 0.1287, 0.6221, 0.3984], ["Nb", 0.013, 0.0922, 0.9412], ["Nb", 0.6312, 0.4053, 0.8351], ["O", 0.3239, 0.2423, 0.9218], ["Nb", 0.6285, 0.2735, 0.942], ["O", 0.5203, 0.3477, 0.9217], ["O", 0.5695, 0.8813, 0.8552], ["Nb", 0.7613, 0.0956, 0.9037], ["Nb", 0.4848, 0.9194, 0.7066], ["Zr", 0.3544, 0.014, 0.8372], ["O", 0.9367, 0.5125, 0.8493], ["O", 0.9995, 0.3498, 0.9007], ["O", 0.7004, 0.7276, 0.4177], ["Zr", 0.0443, 0.3279, 0.4984], ["O", 0.0021, 0.9771, 0.5104], ["O", 0.1707, 0.719, 0.5118], ["O", 0.9332, 0.1579, 0.6365], ["O", 0.7945, 0.7512, 0.92], ["O", 0.0136, 0.7161, 0.9559], ["Nb", 0.3933, 0.3422, 0.8911], ["Nb", 0.2727, 0.0995, 0.9259], ["O", 0.8648, 0.8387, 0.9788], ["Nb", 0.12, 0.8319, 0.6452], ["O", 0.7274, 0.8314, 0.6873], ["O", 0.1232, 0.2289, 0.7726], ["Nb", 0.8736, 0.9282, 0.7992], ["O", 0.0092, 0.9467, 0.9519], ["Nb", 0.8438, 0.4094, 0.4404], ["O", 0.7147, 0.3921, 0.9592], ["O", 0.3483, 0.0281, 0.958], ["O", 0.9503, 0.0006, 0.5741], ["O", 0.3517, 0.8641, 0.8147], ["O", 0.1384, 0.457, 0.5102], ["O", 0.8263, 0.0572, 0.9495], ["O", 0.2157, 0.6131, 0.5652], ["O", 0.0836, 0.2505, 0.4586], ["Nb", 0.6838, 0.8886, 0.642], ["O", 0.3003, 0.7794, 0.4159], ["O", 0.331, 0.0391, 0.8858], ["O", 0.4645, 0.9558, 0.4156], ["O", 0.1883, 0.9419, 0.5479], ["O", 0.3837, 0.3856, 0.9893], ["O", 0.6145, 0.9752, 0.7273], ["O", 0.9205, 0.049, 0.8314], ["O", 0.8781, 0.8819, 0.3998], ["O", 0.8044, 0.8715, 0.7594], ["O", 0.7837, 0.2962, 0.4178], ["O", 0.3291, 0.3968, 0.788], ["O", 0.4639, 0.7851, 0.7226], ["O", 0.7552, 0.9421, 0.8945], ["Nb", 0.4518, 0.7265, 0.5129], ["O", 0.7049, 0.6191, 0.9735], ["O", 0.2517, 0.9881, 0.4483], ["O", 0.7246, 0.4754, 0.8615], ["Nb", 0.3594, 0.8891, 0.4401], ["Nb", 0.0263, 0.136, 0.7532], ["O", 0.9848, 0.1674, 0.7083], ["O", 0.6227, 0.1274, 0.9191], ["O", 0.7869, 0.9916, 0.6443], ["Nb", 0.6149, 0.9524, 0.8136], ["O", 0.9504, 0.4708, 0.4157], ["Nb", 0.0549, 0.8135, 0.8566], ["Nb", 0.2198, 0.5845, 0.5221], ["O", 0.896, 0.4145, 0.9869], ["O", 0.565, 0.6721, 0.4798], ["O", 0.0112, 0.7461, 0.6448], ["O", 0.4934, 0.7126, 0.9662], ["Nb", 0.9396, 0.8501, 0.5319], ["Nb", 0.2409, 0.9298, 0.7226], ["O", 0.3676, 0.8316, 0.9983], ["O", 0.9931, 0.8972, 0.8917], ["O", 0.1518, 0.1154, 0.9609], ["O", 0.8992, 0.3738, 0.4822], ["O", 0.332, 0.5678, 0.838], ["O", 0.6249, 0.1269, 0.3981], ["Nb", 0.2499, 0.5991, 0.8791], ["Nb", 0.0186, 0.0741, 0.6056], ["O", 0.4171, 0.8341, 0.4812], ["O", 0.5694, 0.22, 0.9799], ["Nb", 0.9366, 0.8139, 0.9323], ["O", 0.7142, 0.7593, 0.6138], ["O", 0.9648, 0.8166, 0.8187], ["Nb", 0.3975, 0.5253, 0.7997], ["O", 0.5303, 0.5559, 0.4148], ["Nb", 0.6911, 0.8163, 0.876], ["Nb", 0.1993, 0.7969, 0.5597], ["Nb", 0.0419, 0.0757, 0.8618], ["O", 0.7533, 0.6884, 0.8574], ["Nb", 0.1541, 0.1183, 0.4436], ["O", 0.3467, 0.479, 0.8981], ["O", 0.353, 0.7822, 0.5448], ["O", 0.6204, 0.9326, 0.5962], ["O", 0.7697, 0.0936, 0.7034], ["O", 0.5941, 0.7363, 0.9048], ["Nb", 0.3207, 0.7316, 0.958], ["O", 0.7467, 0.138, 0.8581], ["Nb", 0.0125, 0.3783, 0.8558], ["O", 0.9788, 0.9977, 0.772], ["Zr", 0.2279, 0.2766, 0.8113], ["O", 0.2806, 0.121, 0.8119], ["Nb", 0.6303, 0.6217, 0.4411], ["O", 0.8524, 0.5201, 0.9181], ["O", 0.3915, 0.6521, 0.7744], ["O", 0.2611, 0.61, 0.9768], ["O", 0.2217, 0.8419, 0.9569], ["O", 0.0659, 0.978, 0.6395], ["Nb", 0.8078, 0.1865, 0.8157], ["O", 0.1307, 0.1271, 0.58], ["O", 0.5229, 0.3444, 0.8593], ["O", 0.9675, 0.2341, 0.9608], ["O", 0.7539, 0.8785, 0.83], ["O", 0.6987, 0.2954, 0.8087], ["O", 0.3169, 0.2959, 0.8543], ["O", 0.5075, 0.0554, 0.8231], ["O", 0.3118, 0.6931, 0.9121], ["O", 0.1286, 0.9532, 0.8463], ["O", 0.1762, 0.7247, 0.8564], ["O", 0.2445, 0.8163, 0.7552], ["O", 0.1297, 0.3996, 0.8275], ["Nb", 0.1004, 0.0734, 0.5315], ["O", 0.8993, 0.191, 0.7766], ["O", 0.3488, 0.9748, 0.6901], ["O", 0.1259, 0.0746, 0.9039], ["Nb", 0.8552, 0.5958, 0.8791], ["O", 0.1496, 0.0394, 0.7343], ["O", 0.9191, 0.7585, 0.5007], ["Nb", 0.6701, 0.816, 0.5725], ["O", 0.7775, 0.2576, 0.9173], ["O", 0.378, 0.3781, 0.3976], ["Nb", 0.3898, 0.8148, 0.773], ["O", 0.7352, 0.5128, 0.4508], ["O", 0.1839, 0.1099, 0.4963], ["O", 0.0476, 0.0496, 0.42], ["O", 0.3888, 0.9575, 0.7493], ["Nb", 0.6436, 0.7333, 0.9498], ["O", 0.1321, 0.5244, 0.8864], ["O", 0.5487, 0.919, 0.662], ["O", 0.5698, 0.7429, 0.545], ["O", 0.099, 0.2027, 0.8466], ["O", 0.7888, 0.8578, 0.5485], ["Nb", 0.7632, 0.9345, 0.7186], ["O", 0.0401, 0.7832, 0.5608]]}, "structure_after_r2scan": {"lattice_angstrom": [[12.272, 0.0, 0.0], [0.0, 12.272, 0.0], [0.0, 0.0, 40.361]], "sites_fractional": [["Ga", 0.9684, 0.9728, 0.3794], ["Ga", 0.2847, 0.2803, 0.3763], ["Ga", 0.0274, 0.5327, 0.379], ["Ga", 0.2153, 0.7211, 0.3776], ["Ga", 0.5272, 0.0329, 0.3793], ["Ga", 0.7189, 0.2208, 0.3803], ["Ga", 0.4655, 0.4738, 0.377], ["Ga", 0.7754, 0.7859, 0.3802], ["Sb", 0.1241, 0.3773, 0.3433], ["Sb", 0.3794, 0.1277, 0.3408], ["Sb", 0.1195, 0.8753, 0.3422], ["Sb", 0.3695, 0.626, 0.3415], ["Sb", 0.6236, 0.3746, 0.3433], ["Sb", 0.8713, 0.1253, 0.3433], ["Sb", 0.6242, 0.8793, 0.343], ["Sb", 0.8736, 0.6307, 0.3436], ["Ga", 0.9995, 0.2499, 0.3053], ["Ga", 0.2496, 0.9996, 0.3048], ["Ga", 0.9984, 0.7497, 0.304], ["Ga", 0.2478, 0.4988, 0.3039], ["Ga", 0.503, 0.2521, 0.3035], ["Ga", 0.7498, 0.0007, 0.3043], ["Ga", 0.5002, 0.7508, 0.305], ["Ga", 0.7505, 0.5009, 0.3054], ["Sb", 0.125, 0.125, 0.266], ["Sb", 0.375, 0.375, 0.266], ["Sb", 0.125, 0.625, 0.266], ["Sb", 0.375, 0.875, 0.266], ["Sb", 0.625, 0.125, 0.266], ["Sb", 0.875, 0.375, 0.266], ["Sb", 0.625, 0.625, 0.266], ["Sb", 0.875, 0.875, 0.266], ["Ga", 0.0, 0.0, 0.228], ["Ga", 0.25, 0.25, 0.228], ["Ga", 0.0, 0.5, 0.228], ["Ga", 0.25, 0.75, 0.228], ["Ga", 0.5, 0.0, 0.228], ["Ga", 0.75, 0.25, 0.228], ["Ga", 0.5, 0.5, 0.228], ["Ga", 0.75, 0.75, 0.228], ["Sb", 0.125, 0.375, 0.19], ["Sb", 0.375, 0.125, 0.19], ["Sb", 0.125, 0.875, 0.19], ["Sb", 0.375, 0.625, 0.19], ["Sb", 0.625, 0.375, 0.19], ["Sb", 0.875, 0.125, 0.19], ["Sb", 0.625, 0.875, 0.19], ["Sb", 0.875, 0.625, 0.19], ["Ga", 0.0, 0.25, 0.152], ["Ga", 0.25, 0.0, 0.152], ["Ga", 0.0, 0.75, 0.152], ["Ga", 0.25, 0.5, 0.152], ["Ga", 0.5, 0.25, 0.152], ["Ga", 0.75, 0.0, 0.152], ["Ga", 0.5, 0.75, 0.152], ["Ga", 0.75, 0.5, 0.152], ["Sb", 0.125, 0.125, 0.114], ["Sb", 0.375, 0.375, 0.114], ["Sb", 0.125, 0.625, 0.114], ["Sb", 0.375, 0.875, 0.114], ["Sb", 0.625, 0.125, 0.114], ["Sb", 0.875, 0.375, 0.114], ["Sb", 0.625, 0.625, 0.114], ["Sb", 0.875, 0.875, 0.114], ["Ga", 0.9975, 0.0051, 0.0733], ["Ga", 0.2471, 0.2463, 0.0747], ["Ga", 0.0044, 0.4975, 0.0756], ["Ga", 0.2435, 0.7543, 0.0761], ["Ga", 0.5009, 0.0029, 0.0761], ["Ga", 0.7514, 0.2451, 0.0747], ["Ga", 0.5099, 0.4938, 0.0791], ["Ga", 0.7527, 0.7468, 0.0759], ["Sb", 0.1309, 0.3778, 0.0352], ["Sb", 0.3748, 0.1207, 0.0362], ["Sb", 0.1254, 0.8781, 0.0334], ["Sb", 0.3747, 0.6128, 0.0465], ["Sb", 0.6291, 0.3792, 0.038], ["Sb", 0.8605, 0.1159, 0.0322], ["Sb", 0.6295, 0.8782, 0.038], ["Sb", 0.868, 0.6107, 0.0379], ["Ga", 0.9681, 0.28, 0.004], ["Ga", 0.2961, 0.9591, 0.9978], ["Ga", 0.9765, 0.7541, 0.0039], ["Ga", 0.2901, 0.4828, 0.0021], ["Ga", 0.4698, 0.2851, 0.0049], ["Ga", 0.755, 0.9498, 0.9866], ["Ga", 0.4815, 0.7513, 0.0112], ["Ga", 0.7592, 0.4786, 0.9929], ["O", 0.2301, 0.1918, 0.4111], ["O", 0.9712, 0.6571, 0.8677], ["O", 0.9358, 0.0841, 0.8946], ["Zr", 0.8822, 0.3534, 0.9341], ["O", 0.1688, 0.8283, 0.6794], ["O", 0.6585, 0.8516, 0.9617], ["O", 0.1725, 0.8016, 0.5983], ["O", 0.9049, 0.2467, 0.8283], ["Nb", 0.8989, 0.0583, 0.6728], ["O", 0.7314, 0.0134, 0.7914], ["O", 0.9811, 0.1974, 0.5299], ["O", 0.5472, 0.8193, 0.7781], ["O", 0.5404, 0.4694, 0.8007], ["O", 0.3562, 0.5838, 0.5057], ["O", 0.9168, 0.9196, 0.693], ["O", 0.1259, 0.6239, 0.3964], ["Nb", 0.0333, 0.0964, 0.9362], ["Nb", 0.6323, 0.372, 0.8248], ["O", 0.356, 0.2037, 0.9154], ["Nb", 0.6297, 0.2678, 0.9358], ["O", 0.5324, 0.3487, 0.9125], ["O", 0.5742, 0.834, 0.8484], ["Nb", 0.7571, 0.0751, 0.9031], ["Nb", 0.4883, 0.8915, 0.6996], ["Zr", 0.3454, 0.9771, 0.8312], ["O", 0.9437, 0.4621, 0.8386], ["O", 0.0006, 0.3192, 0.8948], ["O", 0.695, 0.7233, 0.4164], ["Zr", 0.039, 0.3021, 0.4951], ["O", 0.98, 0.9761, 0.5007], ["O", 0.1516, 0.7013, 0.5037], ["O", 0.9094, 0.1459, 0.6319], ["O", 0.8046, 0.7584, 0.9163], ["O", 0.0029, 0.7131, 0.9564], ["Nb", 0.4072, 0.306, 0.8831], ["Nb", 0.2868, 0.0685, 0.9201], ["O", 0.8668, 0.8443, 0.9817], ["Nb", 0.0936, 0.8222, 0.6384], ["O", 0.7352, 0.7996, 0.6809], ["O", 0.1185, 0.2007, 0.7694], ["Nb", 0.8829, 0.8956, 0.7957], ["O", 0.0066, 0.9616, 0.9518], ["Nb", 0.8461, 0.4048, 0.4398], ["O", 0.7209, 0.3815, 0.9538], ["O", 0.3476, 0.9976, 0.9546], ["O", 0.9271, 0.9931, 0.5643], ["O", 0.343, 0.8309, 0.8059], ["O", 0.1299, 0.4345, 0.5069], ["O", 0.7889, 0.0247, 0.9457], ["O", 0.1905, 0.6054, 0.5596], ["O", 0.0517, 0.25, 0.4493], ["Nb", 0.6915, 0.855, 0.637], ["O", 0.2825, 0.7981, 0.4131], ["O", 0.3357, 0.9986, 0.8805], ["O", 0.4504, 0.9669, 0.4153], ["O", 0.1603, 0.936, 0.5396], ["O", 0.3799, 0.3812, 0.9849], ["O", 0.6188, 0.94, 0.7213], ["O", 0.917, 0.0167, 0.8273], ["O", 0.8732, 0.8786, 0.3971], ["O", 0.813, 0.8455, 0.7542], ["O", 0.7858, 0.2931, 0.4169], ["O", 0.3213, 0.3701, 0.7828], ["O", 0.4632, 0.756, 0.7137], ["O", 0.745, 0.933, 0.8843], ["Nb", 0.4349, 0.7156, 0.5077], ["O", 0.7155, 0.6044, 0.9685], ["O", 0.24, 0.002, 0.4515], ["O", 0.731, 0.4445, 0.8496], ["Nb", 0.3437, 0.9008, 0.4389], ["Nb", 0.0213, 0.1078, 0.7493], ["O", 0.9861, 0.1368, 0.7024], ["O", 0.6165, 0.1243, 0.9114], ["O", 0.7948, 0.9574, 0.6362], ["Nb", 0.6125, 0.9102, 0.808], ["O", 0.9498, 0.47, 0.4151], ["Nb", 0.0596, 0.777, 0.8557], ["Nb", 0.2014, 0.5692, 0.5171], ["O", 0.8987, 0.4026, 0.9827], ["O", 0.5526, 0.665, 0.4784], ["O", 0.9906, 0.7295, 0.6402], ["O", 0.4957, 0.6919, 0.966], ["Nb", 0.9149, 0.8434, 0.5189], ["Nb", 0.2433, 0.9086, 0.7139], ["O", 0.3588, 0.8202, 0.9923], ["O", 0.0016, 0.8588, 0.8915], ["O", 0.1724, 0.1215, 0.953], ["O", 0.8985, 0.3696, 0.4822], ["O", 0.33, 0.5464, 0.8321], ["O", 0.6226, 0.1262, 0.3972], ["Nb", 0.2654, 0.5797, 0.8791], ["Nb", 0.9858, 0.0624, 0.5991], ["O", 0.402, 0.8267, 0.4775], ["O", 0.5638, 0.2202, 0.9731], ["Nb", 0.9295, 0.8199, 0.9366], ["O", 0.7098, 0.7328, 0.6057], ["O", 0.979, 0.7949, 0.814], ["Nb", 0.3893, 0.4993, 0.7941], ["O", 0.5303, 0.5518, 0.413], ["Nb", 0.7002, 0.7892, 0.8724], ["Nb", 0.1739, 0.7891, 0.5502], ["Nb", 0.0416, 0.0426, 0.8581], ["O", 0.7559, 0.6575, 0.8543], ["Nb", 0.1385, 0.1236, 0.4386], ["O", 0.3435, 0.4365, 0.8872], ["O", 0.3237, 0.775, 0.5384], ["O", 0.622, 0.9139, 0.5909], ["O", 0.7717, 0.0603, 0.6971], ["O", 0.6024, 0.7171, 0.9017], ["Nb", 0.3123, 0.7188, 0.9541], ["O", 0.7424, 0.1256, 0.8528], ["Nb", 0.0141, 0.3284, 0.8495], ["O", 0.9906, 0.9671, 0.7677], ["Zr", 0.2305, 0.2448, 0.8063], ["O", 0.2791, 0.0866, 0.8052], ["Nb", 0.6277, 0.6169, 0.4396], ["O", 0.8575, 0.4975, 0.9087], ["O", 0.3861, 0.6225, 0.7668], ["O", 0.2493, 0.5988, 0.9736], ["O", 0.2114, 0.8099, 0.9421], ["O", 0.0289, 0.9683, 0.6348], ["Nb", 0.7956, 0.1492, 0.8114], ["O", 0.1036, 0.1132, 0.5766], ["O", 0.5357, 0.3038, 0.8512], ["O", 0.9713, 0.2224, 0.9577], ["O", 0.7595, 0.8424, 0.8237], ["O", 0.6972, 0.2645, 0.798], ["O", 0.3321, 0.2488, 0.8474], ["O", 0.5028, 0.0096, 0.818], ["O", 0.3463, 0.6596, 0.9098], ["O", 0.1302, 0.9296, 0.8427], ["O", 0.1917, 0.7083, 0.8564], ["O", 0.2441, 0.7884, 0.7446], ["O", 0.1451, 0.3656, 0.8295], ["Nb", 0.0667, 0.0687, 0.5271], ["O", 0.8933, 0.1543, 0.7683], ["O", 0.3544, 0.9513, 0.6821], ["O", 0.1365, 0.0595, 0.898], ["Nb", 0.8584, 0.5496, 0.8666], ["O", 0.1574, 0.0182, 0.7266], ["O", 0.8984, 0.7588, 0.4858], ["Nb", 0.6574, 0.7979, 0.5664], ["O", 0.7842, 0.2369, 0.9151], ["O", 0.3739, 0.3776, 0.3953], ["Nb", 0.3855, 0.7836, 0.7646], ["O", 0.7338, 0.5088, 0.4483], ["O", 0.1465, 0.1417, 0.4947], ["O", 0.0441, 0.0448, 0.4142], ["O", 0.391, 0.9282, 0.7415], ["Nb", 0.6375, 0.7133, 0.9479], ["O", 0.1455, 0.5317, 0.8953], ["O", 0.5554, 0.8893, 0.6556], ["O", 0.5396, 0.7361, 0.5432], ["O", 0.0966, 0.1691, 0.8407], ["O", 0.7669, 0.8376, 0.5379], ["Nb", 0.77, 0.9031, 0.7134], ["O", 0.0126, 0.7729, 0.5474]]}, "definitions": "The barrier for holes is the channel's valence edge less the insulator's, and that for electrons is the insulator's conduction edge less the channel's. By our own rule, the glass's valence edge passes over one filled level for every 20 anions, which in oxides usually puts it 0.2 to 0.7 eV under the highest, and with nitrogen can put it further. Its conduction edge passes over up to as many empty levels that are spread over fewer than ten atoms.", "run_times": ["r²SCAN and HSE06 on the channel's crystal in our DFT code (8 atoms): 64 s on 16 vCPUs (AMD EPYC).", "melt, quench and vibrations of the glass with PET-MAD, 6 runs (100 atoms): 1,898 to 2,114 s each on 4 vCPUs (AMD EPYC).", "r²SCAN relaxation of the glass in our DFT code, 6 runs (100 atoms): 199 to 458 s each on 16 vCPUs (AMD EPYC).", "levels of the glass in our DFT code, once with HSE06 and twice with dielectric-dependent PBE0, 6 runs (100 atoms): 321 to 491 s each on 16 vCPUs (AMD EPYC, Intel Xeon).", "melt and quench of the insulator on the channel with PET-MAD, 10 runs (245 atoms): 671 to 1,405 s each on 16 vCPUs (AMD EPYC, Intel Xeon).", "r²SCAN relaxation of the stack in our DFT code, 10 runs (245 atoms): 485 to 828 s each on 16 vCPUs (AMD EPYC, Intel Xeon)."]}